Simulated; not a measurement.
{"formula": "Cu2SiS3", "space_group": "Cc", "property": "Seebeck coefficient against doping and temperature", "of": {"carriers": "electrons"}, "method": {"name": "Boltzmann equation at a constant relaxation time, on HSE06's bands with spin–orbit coupling, as our own script fitted them to its levels and r²SCAN's", "program": "The DFT code and BoltzTraP2 26.3.1", "known_error": "In our only tests with gaps over 1 eV in r²SCAN, on three oxides and TiCoSb, whose gaps reach 2.2 eV, it fell short of all 14 measured coefficients, typically by a third."}, "notes": ["BoltzTraP2 interpolated the bands from 441 k-points that symmetry leaves distinct, and misses further points near the edges by about 1 meV.", "Each mass is that of one parabolic band with as many electrons and the same conductivity or Seebeck coefficient.", "The values without an axis are for grains of all orientations side by side. In so low a symmetry the axes are the conductivity's principal ones, which are found anew at each doping and temperature.", "While one sign of carrier conducts, the coefficient depends on how the relaxation time changes with energy, and not on its length. The second set of values has scattering in proportion to the density of states, which in doped crystals missed measurements by more, nearly always falling short, and sometimes had the wrong sign.", "Doping only moves the Fermi level in the static crystal's bands, which is crude at 10²¹ per cm³. Phonon drag and polarons are left out, and whether the crystal can be so doped or so heated isn't calculated.", "The remaining notes are on the crystal's structure and ground state.", "A crystal with this formula and space group has been made, but this one began from another, predicted structure, and needn't have the same arrangement of atoms.", "r²SCAN puts Cu's and Ag's filled d levels too high, so such a compound's gap is typically 0.6 to 1.1 eV too narrow, and can close."], "caution": "Some of these results are doubtful; see the notes after them.", "values": {"net_doping_per_cm3": [1e+18, 1e+19, 1e+20, 1e+21], "seebeck_coefficient_microvolt_per_K": {"300 K": [-350, -174, -112, -73], "600 K": [-548, -360, -221, -121], "900 K": [-680, -484, -304, -156]}, "seebeck_coefficient_with_scattering_by_density_of_states_microvolt_per_K": {"300 K": [-284, -107, 32, 7], "600 K": [-407, -214, -47, 29], "900 K": [-508, -311, -125, 4]}, "seebeck_coefficient_by_axis_microvolt_per_K": {"best conducting": {"300 K": [-355, -180, -116, -79], "600 K": [-557, -369, -228, -129], "900 K": [-692, -495, -314, -164]}, "second": {"300 K": [-348, -171, -118, -73], "600 K": [-555, -367, -229, -119], "900 K": [-683, -487, -305, -152]}, "third": {"300 K": [-345, -166, -95, -52], "600 K": [-520, -331, -190, -101], "900 K": [-648, -452, -273, -137]}}, "conductivity_over_relaxation_time_1e18_per_ohm_m_s": {"300 K": [0.085, 0.8, 5.3, 26], "600 K": [0.05, 0.48, 3.8, 23], "900 K": [0.03, 0.3, 2.8, 20]}, "conductivity_over_relaxation_time_by_axis_1e18_per_ohm_m_s": {"best conducting": {"300 K": [0.12, 1.1, 8.1, 43], "600 K": [0.074, 0.71, 5.8, 38], "900 K": [0.047, 0.46, 4.3, 33]}, "second": {"300 K": [0.072, 0.67, 4.3, 24], "600 K": [0.043, 0.42, 3.3, 21], "900 K": [0.027, 0.27, 2.4, 18]}, "third": {"300 K": [0.065, 0.6, 3.5, 13], "600 K": [0.034, 0.32, 2.3, 11], "900 K": [0.018, 0.17, 1.5, 9.6]}}, "fermi_level_above_the_conduction_band_bottom_eV": {"300 K": [-0.04, 0.04, 0.15, 0.28], "600 K": [-0.17, -0.05, 0.09, 0.25], "900 K": [-0.36, -0.18, 0.0, 0.21]}, "conductivity_mass_in_electron_masses": {"300 K": [0.33, 0.35, 0.53, 1.1], "600 K": [0.56, 0.58, 0.74, 1.2], "900 K": [0.93, 0.94, 1.0, 1.4]}, "seebeck_mass_in_electron_masses": {"300 K": [0.33, 0.35, 0.89, 2.5], "600 K": [0.76, 0.82, 1.2, 2.3], "900 K": [1.4, 1.4, 1.6, 2.2]}, "highest_power_factor_over_relaxation_time_1e10_W_per_m_K2_s": {"300 K": 14, "600 K": 35, "900 K": 49}, "doping_at_that_power_factor_per_cm3": {"300 K": 8e+20, "600 K": 9e+20, "900 K": 1e+21}, "seebeck_coefficient_at_that_power_factor_microvolt_per_K": {"300 K": -80, "600 K": -127, "900 K": -156}, "with_a_coefficient_of_at_least_100_microvolt_per_K": {"highest_power_factor_over_relaxation_time_1e10_W_per_m_K2_s": {"300 K": 12}, "doping_at_that_power_factor_per_cm3": {"300 K": 3e+20}, "seebeck_coefficient_at_that_power_factor_microvolt_per_K": {"300 K": -100}}, "gap_of_these_bands_eV": 2.46}, "structure": {"cell": {"a": 6.308, "b": 11.103, "c": 6.289, "beta": 71.7}, "sites": [["Cu", "4a", -0.0003, 0.0874, -0.0027], ["Cu", "4a", 0, 0.2549, 0.5], ["Si", "4a", 0.0215, 0.4152, 0.9771], ["S", "4a", 0.3716, 0.4158, 0.8803], ["S", "4a", 0.3868, 0.0757, 0.8526], ["S", "4a", 0.3821, 0.2387, 0.3797]], "relaxed_in": "r²SCAN", "starting_structure": "a calculated one from the Open Quantum Materials Database"}, "ground_state": {"method": "r²SCAN", "program": "dft", "energy_above_hull_meV_per_atom": 6, "magnetic_order": "none"}, "notes_on_the_results": {"notes": ["The bands are r²SCAN's, corrected by a fit to HSE06's own levels at 52 k-points. Near the edges the fit misses a point that is left out of it by about 5 meV, on average.", "The bands have a gap of 2.46 eV, against a gap of 1.61 eV in r²SCAN with spin–orbit coupling.", "Within 0.3 eV of their bottom, the conduction bands have minima at Γ (one valley), at the zone-boundary point k = (0, 1, 0) (one valley, 0.16 eV higher), at the zone-boundary point k = (0.5, 0.5, 0.5) (2 valleys, 0.17 eV higher) and at the zone-boundary point k = (0, 1, 0) (one valley, 0.26 eV higher). Here k is in the reciprocal axes of the conventional cell. Valleys with a barrier of under 15 meV between them count as one.", "The highest power factor is sought among the dopings of 10¹⁷ to 10²¹ per cm³ that give the coefficient the carriers' own sign, and leave the Fermi level within 0.5 eV of the gap. At 900 K it is still rising at one of those limits. At 300 K its coefficient is under 100 μV/K in size, so the carriers' own conduction of heat would leave a poor thermoelectric.", "The remaining notes are on the crystal's structure and ground state.", "The crystal's relaxation moved far from the starting structure."]}, "run_times": {"this_property": ["r²SCAN+SOC single point with band energies, 9 runs (12 atoms, 45 k-points): from 13 s (bands at 10 k-points) to 40 s (bands at 62 k-points) on 16 vCPUs, summing to 4.1 min.", "Gaussian-process model of a hybrid's correction to the bands, 4 runs: 3 to 5 s each on 4 vCPUs (AMD EPYC), summing to 15 s.", "HSE06+SOC single point with band energies, 3 runs (12 atoms, 3×3×3 k-mesh, light settings): from 2.3 min to 2.5 min (both of those: bands at 12 k-points) on 16 vCPUs (AMD EPYC), summing to 7.3 min.", "BoltzTraP2, band interpolation and Boltzmann transport (12 atoms, 22 bands, 441 irreducible k-points): 11 s on 4 vCPUs (AMD EPYC).", "BoltzTraP2, band interpolation and search for valleys (12 atoms, 22 bands, 441 irreducible k-points): 5 s on 4 vCPUs (AMD EPYC).", "Together these used 3.1 vCPU-hours."]}}